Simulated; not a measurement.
{"material": "Pt2ZrIn", "space_group": "Fm-3m (225)", "method": "Plane-wave PAW DFT in our DFT code, on a perfect, fully ordered crystal, which may really be disordered, or stable only at another pressure or temperature. The main method, r²SCAN, relaxed it at 0 K within its space group, and searched its primitive cell for a lower electronic or magnetic state. Its Fermi surface is in r²SCAN, PBEsol, LAK (the meta-GGA of Lebeda, Aschebrock and Kümmel), HSE06 and r²SCAN with spin–orbit coupling, all from that structure and any moments, with no further search. Spin–orbit coupling is left out unless it's named. The interpolated bands were cut into sheets at a row of energies, for a thermal mean at 295 K, and Chambers's formula was summed over the electrons' semiclassical orbits on them, without magnetic breakdown. Except in any section on phonons, the scattering isn't calculated. Every state is assumed to have either the same mean free path λ or the same relaxation time, whose size then cancels from the weak-field Hall coefficient.", "definitions": "The Hall tensor R is that of E = (R B) × J, and is negative for electrons. Its mean is a third of its trace. The Hall density is 1/|eR|, from that mean, and counts the carriers only for a single round pocket. ρλ is the resistivity times an equal path, and its mean is that of the mean conductivity. The Hall mobility is the size of the mean R over the mean resistivity, so in an anisotropic metal it mixes directions. It's left out where the anisotropy is extreme, or puts it above the mobility for every choice of axes. The ballistic conductance is per area of the named plane. x lies along a, y in the plane of a and b, and z at right angles to both.", "tests": "Our tests, as shares of a Hall tensor's largest component (or of 0.5e-10 m³/C, if that is more), for assumed scattering: in the main method, finer meshes and sheets moved about 4,000 metals' tensors at 0 K by a median 0.3%, about one in 100 by over 10%, and the worst by 56%. Our own sum over the triangles stands in for the orbits where the usual sheets failed, where ρλ differs over tenfold between directions, or where the tensors at 0 and 295 K lie very far apart. In PBEsol, VASP with BoltzTraP2 repeated 131 cells of up to 8 atoms within a median 2.5% for equal paths and 5% for equal times, though a tenth were over about 20% off, and the worst 73%. The finer settings moved the mean transverse magnetoresistance at 100 T nm by a median 0.3% of itself and up to 20%, where it's over 0.001%. HSE06's k-mesh is twice as coarse as the others', and neither it nor the phonons' meshes were tested.", "lab_check": "Our Hall coefficients missed their lab check, which was fixed beforehand for equal paths. In 15 nonmagnetic compounds at room temperature, two of them silicides and none an aluminide, the main method's differed from the measured ones by a median 59%, with one sign wrong, and 5 of 14 elements' signs were wrong too. For equal times the compounds' differed by 57%, with no sign wrong. With the phonons' own scattering they differed by 39%, with no sign wrong, in the 14 that gave a value. Most of the measurements are of films or were read off figures, and three doubtful ones were left out. Other studies of three of our worst misses, which we looked for only afterwards, differ from those used by up to tenfold and lie nearer to ours, so these figures may overstate our errors up to twofold.", "series": ["Crystals in Fm-3m with 1 In, 1 Zr and 2 X in the primitive cell: Hall coefficients"], "doubts": ["Some of these results are doubtful; see the notes after them."], "with_the_phonons'_scattering": {"method": "The linearised Boltzmann equation was solved at 295 K, at each functional's own 0 K lattice and without spin–orbit coupling, with harmonic phonons and their couplings from density-functional perturbation theory. It leaves out thermal expansion, anharmonicity, defects and all other scattering. The mean free path is ρλ over the resistivity, averaged over three axes.", "no_result": {"r²SCAN": "Its harmonic phonons have imaginary modes, of up to 6.5i meV, beside which the scattering has no converged value.", "PBEsol": "Its harmonic phonons have imaginary modes, of up to 6.7i meV, beside which the scattering has no converged value.", "RPBE": "Its harmonic phonons have imaginary modes, of up to 5.5i meV, beside which the scattering has no converged value."}}, "Hall_coefficient_at_295_K_for_assumed_scattering_1e-10_m3_C": {"r²SCAN": {"equal_mean_free_paths": 0.035, "equal_relaxation_times": 0.223}, "PBEsol": {"equal_mean_free_paths": 0.053, "equal_relaxation_times": 0.255}, "LAK": {"equal_mean_free_paths": 0.065, "equal_relaxation_times": 0.175}, "HSE06": {"equal_mean_free_paths": 0.066, "equal_relaxation_times": 0.269}, "r²SCAN with spin–orbit coupling": {"equal_mean_free_paths": -0.076, "equal_relaxation_times": -0.054}}, "its_mean_for_equal_paths": {"sign": "The methods disagree on its sign.", "range_across_methods_1e-10_m3_C": 0.142, "as_percent_of_their_mean_size": 240.0}, "from_that_mean": {"PBEsol": {"sign": "as of holes", "Hall_density_1e22_per_cm3": 117.0, "Hall_density_per_atom": 21.2, "Hall_mobility_for_each_nm_of_path_cm2_V_s": 0.0531}, "LAK": {"sign": "as of holes", "Hall_density_1e22_per_cm3": 96.7, "Hall_density_per_atom": 17.5, "Hall_mobility_for_each_nm_of_path_cm2_V_s": 0.0649}, "HSE06": {"sign": "as of holes", "Hall_density_1e22_per_cm3": 94.4, "Hall_density_per_atom": 17.1, "Hall_mobility_for_each_nm_of_path_cm2_V_s": 0.0639}, "r²SCAN with spin–orbit coupling": {"sign": "as of electrons", "Hall_density_1e22_per_cm3": 82.1, "Hall_density_per_atom": 14.8, "Hall_mobility_for_each_nm_of_path_cm2_V_s": 0.0739}}, "by_band_in_r²SCAN_for_equal_paths": {"about": "The bands near the Fermi level, upwards in energy, but for those with next to no part. Two that a screw axis sticks together on a face of the zone count as one.", "bands": [{"percent_of_the_conductivity": 16.7, "part_of_the_mean_Hall_coefficient_1e-10_m3_C": 1.52}, {"percent_of_the_conductivity": 63.7, "part_of_the_mean_Hall_coefficient_1e-10_m3_C": -0.369}, {"percent_of_the_conductivity": 19.6, "part_of_the_mean_Hall_coefficient_1e-10_m3_C": -1.12}]}, "magnetoresistance": {"about": "The rise of the resistivity in a field, in % and to no finer than 0.001, for equal paths. It depends only on the field times the path. A mean is over fields and currents along x, y and z. These values have no lab check.", "transverse_mean": {"r²SCAN": {"100 T nm": 1.5, "1000 T nm": 47.0}, "PBEsol": {"100 T nm": 1.5, "1000 T nm": 47.0}, "LAK": {"100 T nm": 1.5, "1000 T nm": 46.0}, "HSE06": {"100 T nm": 1.5, "1000 T nm": 46.0}, "r²SCAN with spin–orbit coupling": {"100 T nm": 1.3, "1000 T nm": 45.0}}, "longitudinal_mean": {"r²SCAN": {"100 T nm": 0.96, "1000 T nm": 19.0}, "PBEsol": {"100 T nm": 0.97, "1000 T nm": 19.0}, "LAK": {"100 T nm": 0.92, "1000 T nm": 18.0}, "HSE06": {"100 T nm": 0.95, "1000 T nm": 17.0}, "r²SCAN with spin–orbit coupling": {"100 T nm": 0.72, "1000 T nm": 17.0}}}, "Fermi_surface": {"r²SCAN": {"rho_lambda_1e-16_ohm_m2": 9.98, "mean_speed_1e5_m_s": 6.91, "ballistic_conductance_1e15_S_m2": {"(001)": 0.686, "(110)": 0.748, "(111)": 0.804}}, "PBEsol": {"rho_lambda_1e-16_ohm_m2": 10.0, "mean_speed_1e5_m_s": 6.36, "ballistic_conductance_1e15_S_m2": {"(001)": 0.684, "(110)": 0.745, "(111)": 0.8}}, "LAK": {"rho_lambda_1e-16_ohm_m2": 9.95, "mean_speed_1e5_m_s": 7.1, "ballistic_conductance_1e15_S_m2": {"(001)": 0.685, "(110)": 0.751, "(111)": 0.807}}, "HSE06": {"rho_lambda_1e-16_ohm_m2": 10.4, "mean_speed_1e5_m_s": 7.69, "ballistic_conductance_1e15_S_m2": {"(001)": 0.658, "(110)": 0.721, "(111)": 0.775}}, "r²SCAN with spin–orbit coupling": {"rho_lambda_1e-16_ohm_m2": 10.3, "mean_speed_1e5_m_s": 6.55, "ballistic_conductance_1e15_S_m2": {"(001)": 0.664, "(110)": 0.727, "(111)": 0.778}}}, "at_0_K": {"Hall_coefficient_1e-10_m3_C": {"r²SCAN": {"equal_mean_free_paths": 0.033, "equal_relaxation_times": 0.228}}, "largest_change_of_a_component_with_finer_meshes_and_sheets_in_r²SCAN": {"equal_mean_free_paths": {"1e-10_m3_C": 0.0, "percent_of_the_largest_component": 1.3}, "equal_relaxation_times": {"1e-10_m3_C": 0.001, "percent_of_the_largest_component": 0.6}}}, "copper_calculated_likewise": {"Hall_coefficient_at_295_K_1e-10_m3_C": {"with_the_phonons'_scattering": {"r²SCAN": -0.399, "PBEsol": -0.389, "RPBE": -0.477}, "equal_mean_free_paths": {"r²SCAN": -0.357, "PBEsol": -0.358, "LAK": -0.35, "HSE06": -0.375}, "equal_relaxation_times": {"r²SCAN": -0.452, "PBEsol": -0.453, "LAK": -0.444, "HSE06": -0.472}}, "transverse_magnetoresistance_at_100_T_nm_percent": {"r²SCAN": 0.027, "PBEsol": 0.027, "LAK": 0.027, "HSE06": 0.028}}, "structure_in_r²SCAN": {"conventional_cell": {"lengths_A": [6.6144, 6.6144, 6.6144], "angles_deg": [90.0, 90.0, 90.0]}, "primitive_vectors_A": [[0.0, 3.3072, 3.3072], [3.3072, 0.0, 3.3072], [3.3072, 3.3072, 0.0]], "fractional_sites": [["Pt", 0.25, 0.25, 0.25], ["Pt", 0.75, 0.75, 0.75], ["Zr", 0.0, 0.0, 0.0], ["In", 0.5, 0.5, 0.5]]}, "notes_on_the_results": {"doubts": ["Its lattice has imaginary harmonic phonons at 295 K in r²SCAN, PBEsol and RPBE, of up to 6.7i meV. Whether the real crystal keeps this structure wasn't calculated. In r²SCAN the program warned that its phonons hadn't converged with their meshes.", "In r²SCAN its bands' parts of the mean Hall coefficient for equal paths nearly cancel, so unequal scattering could change even its sign."]}, "run_times": ["r²SCAN relaxation of the crystal, with a search for lower electronic states, in our DFT code (4 atoms): 65 s on 32 vCPUs (Intel Xeon).", "r²SCAN Fermi sheets at 295 K, with their orbits in a magnetic field, in our DFT code (4 atoms): 387 s on 16 vCPUs (Intel Xeon).", "r²SCAN Fermi sheets at 0 K, with their orbits in a magnetic field, in our DFT code, 2 runs (4 atoms): 19 to 94 s each on 16 vCPUs (AMD EPYC, Intel Xeon).", "PBEsol Fermi sheets at 295 K, with their orbits in a magnetic field, in our DFT code (4 atoms): 96 s on 16 vCPUs (AMD EPYC).", "LAK Fermi sheets at 295 K, with their orbits in a magnetic field, in our DFT code (4 atoms): 265 s on 16 vCPUs (Intel Xeon).", "HSE06 Fermi sheets at 295 K, with their orbits in a magnetic field, in our DFT code (4 atoms): 176 s on 16 vCPUs (AMD EPYC).", "r²SCAN with spin–orbit coupling Fermi sheets at 295 K, with their orbits in a magnetic field, in our DFT code (4 atoms): 107 s on 16 vCPUs (Intel Xeon).", "r²SCAN phonons and their Hall coefficient, in our DFT code (4 atoms): 1,786 s on 32 vCPUs (AMD EPYC 9755).", "PBEsol relaxation of the crystal, with a search for lower electronic states, in our DFT code (4 atoms): 27 s on 32 vCPUs (Intel Xeon).", "PBEsol phonons and their Hall coefficient, in our DFT code (4 atoms): 1,390 s on 32 vCPUs (Intel Xeon).", "RPBE relaxation of the crystal, with a search for lower electronic states, in our DFT code (4 atoms): 19 s on 32 vCPUs (AMD EPYC 9755).", "RPBE phonons and their Hall coefficient, in our DFT code (4 atoms): 1,476 s on 32 vCPUs (AMD EPYC)."]}